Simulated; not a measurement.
{"formula": "BaWO4", "space_group": "I4_1/a", "property": "the optical frequencies, with the atoms that move in each", "method": {"name": "lattice dynamics at Γ, starting from the crystal as relaxed in BLYP", "program": "our DFT code", "run_in": "BLYP", "as_run": ["Our DFT code calculated the vibrations at Γ by perturbation theory in BLYP, for the relaxed crystal."], "in_general": "The harmonic frequencies at the zone centre of the primitive cell are calculated in the ground state's own method and magnetic order, for a metal or an insulator. They leave out the longitudinal shift, anharmonicity and the rest of the zone, so they can't show that a crystal is stable. Against 15 or more crystals' measurements, r²SCAN's and HSE06's highest frequency was typically 2 or 3% off, more if soft. Our DFT code gives the force constants, or VASP the forces on displaced atoms, from which our own scripts take them. The scripts impose the crystal's symmetry and the acoustic sum rule, and find the modes."}, "notes": ["Our DFT code calculated the vibrations at Γ by perturbation theory in BLYP, for the relaxed crystal."], "values": {"lowest_optical_vibration_at_Γ_in_cm⁻¹": 66, "highest_vibration_at_Γ_without_the_longitudinal_shift_in_cm⁻¹": 887}, "structure": {"origin_choice": 2, "cell": {"a": 5.759, "c": 13.063}, "sites": [["Ba", "4a", 0, 0.25, 0.125], ["W", "4b", 0, 0.25, 0.625], ["O", "16f", 0.119, 0.0179, 0.7019]], "relaxed_in": "BLYP", "starting_structure": "a calculated one from the Materials Project"}, "notes_on_the_results": {"notes": ["Optical vibrations at Γ in cm⁻¹, each with the element that has the largest share of its kinetic energy: 66 (73% W), 74 (×2, 45% W), 88 (×2, 60% Ba), 95 (64% Ba), 96 (×2, 59% Ba), 112 (89% Ba), 121 (×2, 90% O), 143 (100% O), 170 (×2, 92% O), 200 (100% O), 263 (89% O), 288 (×2, 87% O), 307 (98% O), 312 (100% O), 334 (×2, 92% O), 335 (96% O), 356 (99% O), 359 (100% O), 759 (×2, 88% O), 766 (89% O), 770 (×2, 87% O), 794 (88% O), 885 (100% O), 887 (100% O). In a polar crystal these are the transverse frequencies.", "Each element's frequency in cm⁻¹, if one of its atoms moved in every primitive cell, all in step, with the other atoms held, as a root mean square over sites and directions: Ba 87, W 293 and O 492. The root mean square of all the frequencies at Γ, with the three acoustic ones as zero, is 420 cm⁻¹."]}, "run_times": {"this_calculation": ["Our DFT code, BLYP DFPT Γ-point phonons with their ground state (12 atoms, 4×4×4 k-mesh): 78 s on 16 vCPUs (Intel Xeon)."]}}